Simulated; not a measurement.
{"formula": "WP4O12", "space_group": "C2/c", "property": "Bader charges", "method": {"name": "r²SCAN+U (U = 3 eV on W), with Bader's analysis of the density", "program": "our DFT code", "known_error": "In our tests on over 100 crystals, our DFT code's and VASP's mean charges of an element differed by 0.01 e in the median, and by about 0.3 e at most, in perchlorates, where our DFT code's match a calculation with all the electrons."}, "notes": ["Sites are numbered by element in the order of the structure's list, and are given only where an element's atoms differ by 0.05 e or more.", "A Bader charge is not an oxidation state: in a salt it's usually smaller, and in an alloy it also counts how the atoms share the space.", "Our own script averages the atoms' charges, and gives any maximum of the density on a bond between two like atoms of a non-metal or metalloid to those atoms.", "The values leave out spin–orbit coupling.", "The remaining notes are on the crystal's structure and ground state.", "The gap in r²SCAN+U may be too narrow, but a U on Mo or W can also open a gap in a crystal that is really a metal.", "The magnetic orders were compared without spin–orbit coupling, which is strong on W, and can change which is lowest.", "r²SCAN+U can choose the wrong magnetic order, or give one to a crystal that really has none."], "values": {"mean_charges_e": {"W": 2.72, "P": 3.89, "O": -1.52}, "charges_of_unlike_sites_e": {"P1": 3.92, "P2": 3.86, "O1": -1.51, "O2": -1.48, "O3": -1.46, "O4": -1.59, "O5": -1.5, "O6": -1.59}, "mean_basin_volumes_Å3": {"W": 11.2, "P": 2.9, "O": 16.8}}, "structure": {"cell": {"a": 14.895, "b": 7.362, "c": 9.437, "beta": 116.02}, "sites": [["W", "4e", 0, 0.1697, 0.25], ["P", "8f", 0.1253, 0.1505, 0.6582], ["P", "8f", 0.1651, 0.4573, 0.2103], ["O", "8f", 0.0483, 0.1739, 0.4927], ["O", "8f", 0.0976, 0.0274, 0.7608], ["O", "8f", 0.1007, 0.3539, 0.2705], ["O", "8f", 0.1523, 0.3354, 0.7497], ["O", "8f", 0.1563, 0.4263, 0.0526], ["O", "8f", 0.2234, 0.0793, 0.6525]], "relaxed_in": "r²SCAN+U (U = 3 eV on W)", "starting_structure": "a calculated one from the Alexandria database"}, "ground_state": {"method": "r²SCAN+U", "program": "our DFT code", "energy_above_hull_meV_per_atom": 10, "magnetic_order": "antiferromagnetic"}, "notes_on_the_results": {"notes": ["The basins leave out 4% of the cell, where the density is under 0.001 electrons per bohr³."]}, "run_times": {"this_property": ["Our DFT code, r²SCAN+U single point with Bader charges (34 atoms, 100 k-points, spin-polarised): 90 s on 16 vCPUs (AMD EPYC)."]}}